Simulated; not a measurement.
{"formula": "YAgSe2", "space_group": "P2_12_12_1", "property": "point defect", "of": {"defect": "interstitial Ag"}, "method": {"name": "r²SCAN supercell at one k-point, searched from several starting structures in PBEsol, corrected for its size, and set against HSE06's band edges", "program": "VASP 6.6.1, with our DFT code for the band edges and the permittivity, and pydefect 0.10.1 for the correction"}, "notes": ["Charges from +3 to −1 were calculated, in a supercell of 64 atoms whose images lie 10.9 Å apart. There, at one mean-value k-point, away from Γ, VASP relaxed 14 defect structures with PBEsol, and then, with r²SCAN, the best at each charge that the defect held. A relaxation stops, often at its first step in the second functional, once it is predicted to gain under 4 meV more in the first or 8 meV in the second, and that gain is counted. One that runs out of steps may have up to 50 meV left. The size correction (after Kumagai and Oba) uses a static permittivity of 14.6 to 17.3 by axis.", "Only its likeliest places were calculated, so a lower one may have been missed. Only the nearest neighbours are listed, so longer bonds may be left out.", "The remaining notes are on the crystal's structure and ground state.", "A real form can lie above another if it is made at high pressure or temperature. DFT can also misrank two forms, as r²SCAN puts rutile above anatase, and hcp Co above bcc.", "r²SCAN puts Cu's and Ag's filled d levels too high, so such a compound's gap is typically 0.6 to 1.1 eV too narrow, and can close."], "values": {"host_band_gap_eV": 2.06, "stable_charges": [1, 0], "transition_levels": [{"charges": "+1/0", "above_valence_band_eV": 2.0, "below_conduction_band_eV": 0.05, "kind": "shallow donor"}], "formation_energy_with_fermi_level_at_valence_band_top_eV": {"+1": -0.35, "0": 1.65, "-1": 3.77}, "formation_energy_with_fermi_level_in_mid_gap_eV": 0.67, "growth_for_these_energies": {"favours_the_defect": "most", "chemical_potentials_from_elements_at_0_K_eV": {"Ag": 0.0}, "in_equilibrium_with": ["elemental Ag"]}, "opposite_growth": {"chemical_potentials_from_elements_at_0_K_eV": {"Ag": -0.18}, "in_equilibrium_with": ["solid Y₂Se₃ from the Materials Project", "solid AgSe₂ (structure by analogy)"], "adds_to_formation_energy_eV": 0.18}}, "structure": {"cell": {"a": 4.243, "b": 6.821, "c": 13.787}, "sites": [["Ag", "4a", 0.005, 0.2051, 0.3743], ["Y", "4a", 0.2302, 0.7055, 0.3725], ["Se", "4a", 0.2305, 0.5905, 0.7262], ["Se", "4a", 0.2349, 0.991, 0.5258]], "relaxed_in": "r²SCAN", "starting_structure": "a calculated one from the Materials Project"}, "ground_state": {"method": "r²SCAN", "program": "our DFT code", "energy_above_hull_meV_per_atom": 10, "magnetic_order": "none"}, "notes_on_the_results": {"notes": ["Aligned by the mean electrostatic potential, HSE06's valence-band top lies 0.33 eV below r²SCAN's, and its conduction-band bottom 0.16 eV above r²SCAN's, whose gap is 1.57 eV with the supercell's settings. Unless it is said below, a deep level stays put while those edges move, so its depth changes by that edge's shift.", "The level (+1/0) is shallow: no deeper state of its electron was found by a search that began in PBEsol, and a hydrogen-like model with a calculated band mass of 0.96 free-electron masses binds it by roughly 0.05 eV. No negative state was found to be stable in the gap (though −1 misses by only 0.06 eV).", "At a charge of +1, it has 4 Se at 2.66 to 2.83 Å and 3 Ag at 2.89 to 3.10 Å, and one Ag atom has moved 1.5 Å away from it.", "At a charge of −1 it or the atoms near it can rearrange, but the best such structure that was found misses being stable by 0.06 eV where it comes nearest: it has 3 Ag at 2.68 to 3.30 Å, 4 Se at 2.78 to 2.92 Å and 2 Y at 3.36 to 3.66 Å, and one Ag atom has moved 1.4 Å away from it.", "Where Ag has a partly filled d or f shell, its levels are less sure, since r²SCAN misplaces such a shell. At a charge of −1, besides the usual starting structures, one of the structures began with this Ag in the void that it takes at a charge of +1, and one in another void that was used for the positive charges. In r²SCAN the best structure at −1 came from such a starting structure. At −1, r²SCAN relaxed more than one structure, and the first was kept unless another lay over 0.05 eV lower, both with and without the size correction.", "With the Fermi level less than 0.35 eV above the valence-band top its energy is below zero, so it would form until it had pushed the Fermi level back.", "The remaining notes are on the crystal's structure and ground state.", "The crystal lies 10 meV per atom above another structure of this formula, one built by analogy with a form of YAgTe₂, in space group P-42_1m."], "on_the_method": {"known_error": "This sort of defect wasn't checked systematically, but donors' levels deeper than 0.1 eV were 0.4 eV from measured ones on average, and anion vacancies' 0.6 eV; formation energies were 0.5 eV off for Schottky and Frenkel pairs, nearly all in halides, and a like calculation of neutral oxygen vacancies was 0.8 eV off."}}, "run_times": {"this_property": ["Our DFT code, r²SCAN single point (16 atoms, 24 k-points): 18 s on 4 vCPUs (AMD EPYC).", "Our DFT code, HSE06 single point with band energies (16 atoms, 24 k-points, bands at 2 k-points): 3.4 min on 16 vCPUs (AMD EPYC).", "Our DFT code, r²SCAN single point with band energies (16 atoms, 64 k-points, bands at 4 k-points): 32 s on 4 vCPUs (AMD EPYC).", "Our DFT code, r²SCAN DFPT Γ-point phonons, permittivity and Born charges with their ground state (16 atoms, 48 k-points, further k-points of its own for the field's response): 3.0 min on 16 vCPUs (AMD EPYC).", "pydefect, finite-size charge corrections, 14 runs: 2 to 4 s each on 4 vCPUs, summing to 36 s.", "Its runs, timed or not, include those on the perfect crystal, and any on an element, but not those behind its hull of competing phases."]}}